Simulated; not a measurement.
{"formula": "K4CeAc3O8", "space_group": "R-3m", "property": "relaxed structure and formation energy", "method": {"name": "r²SCAN+U (U = 1 eV on Ce)", "program": "dft", "known_error": "On oxides and halides of Ce and uranium in our tests, it missed measured formation enthalpies by 0.04 eV per atom on average."}, "notes": ["A learned potential took the relaxation's first steps, and DFT finished it. No distortion of lower symmetry was looked for, except any that an order of spins or orbitals brings, so the crystal may be unstable against one.", "The values with spin–orbit coupling rest on a further run, with no atom moved and the spins started along c. All the others leave it out.", "The hull is built from a list of measured and predicted phases of these elements, in the same method. Most of those were relaxed by a learned potential and then loosely by DFT, which in a few left the potential's cell as it was.", "The energies of the metals with a U, and of O₂, F₂ and Cl₂, each have a shift that is fitted to measured formation enthalpies.", "A label such as K1 counts that element's sites, in the structure's order.", "The formation energy is relative to bcc K, Ce's fitted energy, fcc Ac and O₂'s fitted energy.", "Our list of phases has no other structure of this formula, so none was compared.", "Actinium has no stable isotope, so this crystal is radioactive.", "The electrons with a U may settle in several states, and this is the lowest that a search found in this cell. The moment on Ce is the spin alone, without the orbital moment, which opposes the spin and is usually larger.", "The formation energy isn't corrected for spin–orbit coupling.", "In our tests on UO₂, CeO₂ and CeF₃, the gap in r²SCAN+U was about 1 to 3 eV too narrow (against the measured gaps in Chen and Kaltsoyannis, J. Phys. Chem. C 126, 11426, 2022; Lukens et al., Chemical Science, 2023; and Itoh et al., Journal of Luminescence, 2009).", "r²SCAN+U can choose the wrong magnetic order, or give one to a crystal that really has none."], "caution": "Some of these results are doubtful; see the notes after them.", "structure": {"cell": {"a": 7.613, "c": 18.759}, "sites": [["K", "3a", 0, 0, 0], ["K", "9e", 0.5, 0, 0], ["Ce", "3b", 0, 0, 0.5], ["Ac", "9d", 0.5, 0, 0.5], ["O", "6c", 0, 0, 0.2328], ["O", "18h", 0.1619, 0.8381, 0.5651]], "relaxed_in": "r²SCAN+U (U = 1 eV on Ce)", "before_relaxation": {"source": "a calculated one from the Alexandria database", "space_group": "R-3m", "cell": {"a": 7.638, "c": 19.048}, "sites": [["K", "3a", 0, 0, 0], ["K", "9e", 0.5, 0, 0], ["Ce", "3b", 0, 0, 0.5], ["Ac", "9d", 0.5, 0, 0.5], ["O", "6c", 0, 0, 0.2318], ["O", "18h", 0.1611, 0.8389, 0.564]]}}, "values": {"formation_energy_eV_per_atom": -2.874, "energy_above_hull_meV_per_atom": 7, "band_gap_eV": 1.33, "density_g_per_cm3": 5.85, "volume_Å3_per_atom": 19.62, "magnetic_order": "ferromagnetic", "kind_of_order_is_decided_in_this_method": false, "net_moment_μB_per_formula_unit": 1.0, "band_gap_with_spin_orbit_eV": 1.29, "dimensions_of_bonding": 3, "is_polar": false, "nearest_neighbours_Å": {"Ce–O": 2.46, "Ac–O": 2.52, "K–O": 2.89}, "neighbours": {"K1": "6 O at 2.96 Å [KO₆ octahedron, angles 83 to 97°]", "K2": "6 O (4 at 2.89 and 2 at 2.90 Å) [KO₆ octahedron, angles 80 to 100°]", "Ce": "6 O at 2.46 Å [CeO₆ octahedron, angles 83 to 97°]", "Ac": "6 O (2 at 2.52 and 4 at 2.54 Å) [AcO₆ octahedron, angles 79 to 101°]", "O1": "3 Ac at 2.52 Å and 3 K at 2.90 Å", "O2": "1 Ce at 2.46 Å, 2 Ac at 2.54 Å and 3 K (2 at 2.89 and 1 at 2.96 Å)"}, "shortest_distances_of_other_pairs_Å": {"K–K": 3.81, "Ce–Ac": 3.81, "Ac–Ac": 3.81, "K–Ce": 3.82, "K–Ac": 3.82}, "lowest_mixture_of_other_formulas": [{"formula": "KAcO2", "space_group": "R-3m", "share_of_atoms": 0.75, "formation_energy_eV_per_atom": -2.849, "structure_is_by_analogy": true}, {"formula": "KCeO2", "space_group": "R-3m", "share_of_atoms": 0.25, "formation_energy_eV_per_atom": -2.978, "structure_is_by_analogy": true}], "energy_above_that_mixture_meV_per_atom": 7}, "notes_on_the_results": {"notes": ["Through its 6 O, Ce shares edges with 6 Ac. Through its 6 O, Ac shares edges with 2 Ce and 4 Ac. That count leaves out K.", "The magnetic order is undecided, since the lowest states are too close to rank with confidence. The spins lie 7.6 Å or more apart and hardly couple, so they would be paramagnetic at all but the lowest temperatures.", "Occupations of the f shells' natural orbitals, out of 1 for each spin, with U = 1 eV on Ce: Ce, majority 0.99, 0.04, 0.03 × 2, 0.01 × 3 and minority 0.03, 0.02 × 2, 0.01 × 3, 0.00.", "Whether the band gap is direct is left open, since the calculated cell is nearly 4 copies of a smaller one, whose bands it folds together."]}, "run_times": {"relaxation_and_ground_state": ["The learned potential PET-MAD, first guess at the structure, which DFT may not use (16 atoms): 11 s on 4 vCPUs (AMD EPYC).", "r²SCAN+U single point, 8 runs: from 17 s (16 atoms, 3×3×3 k-mesh, light settings) to 56 s (32 atoms, 16 k-points, spin-polarised, light settings) on 4 vCPUs (Intel Xeon), summing to 5.1 min.", "r²SCAN+U single point, 5 runs (spin-polarised): from 25 s (16 atoms, 128 k-points) to 85 s (32 atoms, 64 k-points) on 16 vCPUs (Intel Xeon), summing to 3.7 min.", "r²SCAN+U search for the lowest filling of the orbitals, 2 runs (16 atoms, 2×2×2 k-mesh, spin-polarised, light settings): 22 to 28 s each on 4 vCPUs (Intel Xeon).", "r²SCAN+U relaxation (16 atoms, 3×3×3 k-mesh, spin-polarised, 6 steps): 52 s on 16 vCPUs (Intel Xeon).", "r²SCAN+U single point with band energies, 2 runs (16 atoms, 128 k-points, spin-polarised): 20 s (bands at 3 k-points) and 30 s (bands at 32 k-points) on 16 vCPUs (Intel Xeon).", "r²SCAN+U single point with band energies (16 atoms, 3×3×3 k-mesh, bands at 8 k-points, spin-polarised): 81 s on 4 vCPUs (Intel Xeon).", "r²SCAN+U+SOC single point with band energies (16 atoms, 3×3×3 k-mesh, bands at 8 k-points): 96 s on 16 vCPUs (Intel Xeon).", "Together these used 2.4 vCPU-hours."]}}